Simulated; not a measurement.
{"material": "Cd on GaP(001)", "family": "semiconductors under one contact", "design": {"semiconductor": "GaP", "face": "(001)", "contact": "Cd"}, "name": "Cd on GaP(001)", "semiconductor": "GaP", "semiconductor_face": "(001)", "contact": "Cd", "contact_structure": "hcp", "contact_space_group": "P6_3/mmc", "spin": "none, so any magnetic order is left out", "terminating_element": null, "segregated_element": null, "method": "Periodic cells of alternating semiconductor and contact, each with two interfaces and its own orientation of the contact, which takes the strain. The learned potential PET-MAD chose each cell's endings and arrangement. Our DFT code then relaxed all but the semiconductor's middle in r²SCAN (PAW, 480 eV). A barrier joins r²SCAN's Fermi level to the bulk's HSE06 band edges through the electrostatic potential in that middle, with spin–orbit coupling in the valence edge. It and the interface energy are means of the cell's two interfaces. The interface energy is against the bulk semiconductor and the strained contact, whose strain energy is the learned potential's, at the chemical potentials given, and against the pure element for any added atoms. A relaxation has settled once its forces are under 0.12 eV/Å and the next step promises under 0.03 eV, or once they are under 0.35 eV/Å and two steps have gained under 0.03 eV.", "check_against_measurements": {"summary": "The calculated electron barriers were compared with 84 published values, for cleanly laid metals and a few silicides on 16 semiconductors, and their difference between two semiconductors under one contact was 0.42 eV off (root mean square), or 0.38 eV without two partly finished cases. Diamond, SiC, GaN and ZnO were then set aside, as their barriers had been 0.6 to 1.2 eV off in separate checks of changing the contact, and on the other eleven it was 0.30 eV off, against 0.58 eV for predicting none, with barriers that were 0.16 eV too low on average, and nearly 0.4 eV on ZnS, ZnTe and CdTe. The difference between two contacts on one III–V crystal was worse than predicting none, and so was that between two nitrides or other such compounds on Si or Ge. On Ge, counting a later comparison, six of the seven contacts that were calculated under 0.35 eV measure 0.49 to 0.60. The ordered alloys, InAs, GaSb, AlSb, AlP, BP, BAs, BeTe, CdSe, the polar faces of CdS, compound contacts on any of these but Si and Ge, hole barriers, interface energies and the effect of changing the face are unchecked.", "properties": {"electron barrier": {"bar": "missed, with an error in a change of 0.42 eV, against a bar of 0.40 and 1.50 for predicting no change, once two partly finished cases are counted", "least_change_taken_as_resolved": "0.45 eV"}}, "failed": {"a barrier's change between two contacts on one III–V crystal": "an error in a change of 0.22 eV, against a bar of 0.40 and 0.17 for predicting no change", "a barrier's change between two nitrides or other such compounds on Si or Ge": "an error in a change of 0.36 eV, against a bar of 0.40 and 0.26 for predicting no change"}}, "notes": ["every interface is clean and at 0 K; the search lets the outer 3 to 4 Å of each crystal mix, which for a reactive metal can take up most or all of the contact, as that may be only 11 Å thick", "the search is short and can miss the lowest arrangement, and the barriers have no image lowering or band bending", "VASP supplied the band edges' small steps from the k-mesh to the true extrema, and the spin–orbit shift", "the k-mesh is shifted to leave out the zone's centre, so states at a band's very edge aren't sampled; a negative barrier means that the Fermi level lies in the band, and its size is rough"], "caution": "Some of these results are doubtful; see the notes after them.", "electron_barrier_eV": 1.49, "hole_barrier_eV": 0.74, "hse06_band_gap_eV": 2.23, "interface_energy_J_per_m2": 0.76, "values_are": "means over the cells", "cells_without_a_result": 0, "barrier_standard_error_eV": 0.1, "barrier_standard_error_is": "from the difference between a cell's two interfaces", "chemical_potentials_against_the_elements_eV": {"Ga": -0.53, "P": -0.53, "Cd": 0.0}, "cells": [{"contact_face": "(0001)", "contact_strains_percent": [6.1, 2.1], "area_angstrom2": 74.3, "formula": "Cd46Ga40P44", "electron_barrier_eV": 1.51, "hole_barrier_eV": 0.72, "interface_energy_J_per_m2": 0.7, "rough_electron_barriers_at_the_semiconductors_upper_and_lower_faces_from_the_field_in_its_middle_eV": [1.81, 1.22], "k_mesh": [6, 2, 1], "largest_force_eV_per_angstrom": 0.077, "relaxation_settled": true, "thickest_mixed_layer_angstrom": 0.0, "contact_atoms": 46, "contact_atoms_over_3.6_angstrom_from_the_semiconductors": 36, "structure_from_the_learned_potential": {"lattice_angstrom": [[3.854, 3.854, 0.0], [-11.561, 7.707, 0.0], [-4.753, 2.035, 37.32]], "species": ["Cd", "Cd", "Cd", "Cd", "Cd", "Cd", "Cd", "Cd", "Cd", "Cd", "Cd", "Cd", "Cd", "Cd", "P", "P", "P", "P", "Ga", "Ga", "Ga", "Ga", "Ga", "P", "P", "P", "P", "P", "Ga", "Ga", "Ga", "Ga", "Ga", "P", "P", "P", "P", "P", "Ga", "Ga", "Ga", "Ga", "Ga", "P", "P", "P", "P", "P", "Ga", "Ga", "Ga", "Ga", "Ga", "P", "P", "P", "P", "P", "Ga", "Ga", "Ga", "Ga", "Ga", "P", "P", "P", "P", "P", "Ga", "Ga", "Ga", "Ga", "Ga", "P", "P", "P", "P", "P", "Ga", "Ga", "Ga", "Ga", "Ga", "P", "P", "P", "P", "P", "Ga", "Ga", "Ga", "Ga", "Ga", "P", "P", "P", "P", "P", "Cd", "Cd", "Cd", "Cd", "Cd", "Cd", "Cd", "Cd", "Cd", "Cd", "Cd", "Cd", "Cd", "Cd", "Cd", "Cd", "Cd", "Cd", "Cd", "Cd", "Cd", "Cd", "Cd", "Cd", "Cd", "Cd", "Cd", "Cd", "Cd", "Cd", "Cd", "Cd"], "cartesian_positions_angstrom": [[-1.049, 2.973, -14.236], [-8.306, 6.26, -14.208], [-10.289, 8.592, -14.133], [1.962, 3.855, -14.085], [-5.343, 7.241, -13.927], [-6.031, 4.313, -13.866], [-7.391, 9.491, -14.059], [-0.054, 6.155, -13.896], [-2.995, 5.183, -13.475], [0.018, 4.07, -11.8], [-7.574, 7.59, -11.785], [3.767, 3.86, -11.735], [-3.686, 7.224, -11.389], [-3.912, 4.642, -10.58], [-7.662, 5.586, -10.253], [-0.013, 2.053, -10.297], [-0.034, 6.033, -10.226], [-7.694, 9.564, -10.258], [-1.908, 1.954, -8.891], [-5.775, 9.621, -8.902], [-9.644, 9.633, -8.925], [-5.823, 5.776, -8.813], [-1.849, 5.792, -8.77], [1.939, 3.86, -7.536], [-9.639, 7.704, -7.532], [-5.774, 7.707, -7.501], [-1.921, 3.85, -7.471], [-5.795, 3.859, -7.45], [-7.704, 11.56, -6.155], [-3.879, 7.71, -6.11], [-7.727, 7.708, -6.149], [0.04, 3.858, -6.137], [-3.843, 3.852, -6.11], [0.0, 1.927, -4.769], [-7.708, 5.781, -4.769], [-7.708, 9.634, -4.769], [0.0, 5.781, -4.769], [-3.854, 5.781, -4.769], [-5.781, 9.634, -3.406], [-1.927, 5.781, -3.406], [-5.781, 5.781, -3.406], [1.927, 1.927, -3.406], [-1.927, 1.927, -3.406], [-9.634, 7.708, -2.044], [-1.927, 7.708, -2.044], [-5.781, 7.708, -2.044], [1.927, 3.854, -2.044], [-1.927, 3.854, -2.044], [-3.854, 7.708, -0.681], [0.0, 3.854, -0.681], [-3.854, 3.854, -0.681], [-7.708, 7.708, -0.681], [3.854, 3.854, -0.681], [-7.708, 5.781, 0.681], [0.0, 5.781, 0.681], [-3.854, 5.781, 0.681], [-7.708, 9.634, 0.681], [0.0, 1.927, 0.681], [-1.927, 5.781, 2.044], [-9.634, 9.634, 2.044], [-1.927, 1.927, 2.044], [-5.781, 5.781, 2.044], [-5.781, 9.634, 2.044], [-1.927, 7.708, 3.406], [1.927, 3.854, 3.406], [-1.927, 3.854, 3.406], [-5.781, 7.708, 3.406], [-9.634, 7.708, 3.406], [0.0, 3.854, 4.769], [-7.708, 7.708, 4.769], [3.854, 3.854, 4.769], [-3.854, 3.854, 4.769], [-3.854, 7.708, 4.769], [-0.0, 5.78, 6.123], [-7.709, 9.634, 6.125], [0.002, 1.926, 6.122], [-3.857, 5.78, 6.123], [-7.71, 5.781, 6.122], [-1.928, 5.778, 7.495], [-5.784, 5.781, 7.498], [-1.924, 1.93, 7.497], [-5.78, 9.643, 7.5], [-9.636, 9.63, 7.502], [1.926, 3.854, 8.844], [-5.782, 7.713, 8.843], [-1.933, 7.703, 8.844], [-1.927, 3.854, 8.852], [-9.635, 7.707, 8.866], [-3.861, 3.849, 10.226], [-3.861, 7.703, 10.227], [0.01, 3.866, 10.231], [-7.722, 11.551, 10.24], [-7.694, 7.721, 10.24], [-0.004, 1.931, 11.562], [-7.686, 5.778, 11.564], [-3.867, 5.775, 11.571], [-0.007, 5.786, 11.587], [-7.717, 9.636, 11.611], [-1.949, 5.764, 13.154], [-5.746, 9.698, 13.135], [-9.673, 9.552, 13.164], [-1.913, 2.041, 13.138], [-5.782, 5.691, 13.165], [-5.226, 3.464, 15.497], [-9.551, 7.624, 15.498], [-2.287, 4.04, 15.478], [-0.092, 2.005, 15.505], [-7.54, 5.424, 15.494], [-4.263, 6.348, 15.53], [0.615, 4.943, 15.526], [-6.611, 8.314, 15.52], [2.951, 2.958, 15.598], [-0.573, 3.674, 18.08], [2.425, 4.53, 18.137], [-2.68, 5.855, 18.081], [-3.56, 2.859, 18.072], [-4.894, 7.966, 18.126], [-5.72, 4.999, 18.095], [-6.953, 10.114, 18.176], [-7.864, 7.139, 18.093], [-9.973, 9.237, 18.146], [0.727, 5.002, 20.608], [-0.104, 1.999, 20.638], [-1.414, 7.153, 20.643], [-2.26, 4.162, 20.653], [-7.442, 5.49, 20.604], [-4.396, 6.334, 20.639], [-9.49, 7.59, 20.88], [-6.539, 8.399, 20.88], [-8.632, 10.511, 20.698]]}, "structure_relaxed_in_r2scan": {"lattice_angstrom": [[3.854, 3.854, 0.0], [-11.561, 7.707, 0.0], [-4.726, 2.039, 37.336]], "species": ["Cd", "Cd", "Cd", "Cd", "Cd", "Cd", "Cd", "Cd", "Cd", "Cd", "Cd", "Cd", "Cd", "Cd", "P", "P", "P", "P", "Ga", "Ga", "Ga", "Ga", "Ga", "P", "P", "P", "P", "P", "Ga", "Ga", "Ga", "Ga", "Ga", "P", "P", "P", "P", "P", "Ga", "Ga", "Ga", "Ga", "Ga", "P", "P", "P", "P", "P", "Ga", "Ga", "Ga", "Ga", "Ga", "P", "P", "P", "P", "P", "Ga", "Ga", "Ga", "Ga", "Ga", "P", "P", "P", "P", "P", "Ga", "Ga", "Ga", "Ga", "Ga", "P", "P", "P", "P", "P", "Ga", "Ga", "Ga", "Ga", "Ga", "P", "P", "P", "P", "P", "Ga", "Ga", "Ga", "Ga", "Ga", "P", "P", "P", "P", "P", "Cd", "Cd", "Cd", "Cd", "Cd", "Cd", "Cd", "Cd", "Cd", "Cd", "Cd", "Cd", "Cd", "Cd", "Cd", "Cd", "Cd", "Cd", "Cd", "Cd", "Cd", "Cd", "Cd", "Cd", "Cd", "Cd", "Cd", "Cd", "Cd", "Cd", "Cd", "Cd"], "cartesian_positions_angstrom": [[-1.065, 3.012, -14.248], [-8.334, 6.258, -14.191], [-10.29, 8.565, -14.13], [1.985, 3.871, -14.066], [-5.36, 7.224, -13.942], [-6.017, 4.281, -13.92], [-7.412, 9.457, -14.07], [-0.065, 6.121, -13.979], [-2.99, 5.126, -13.365], [0.041, 4.086, -11.807], [-7.557, 7.586, -11.777], [3.79, 3.864, -11.738], [-3.662, 7.276, -11.471], [-3.885, 4.697, -10.523], [-7.679, 5.589, -10.241], [-0.008, 2.063, -10.299], [-0.022, 6.06, -10.234], [-7.696, 9.567, -10.254], [-1.901, 1.945, -8.906], [-5.783, 9.616, -8.897], [-9.643, 9.629, -8.929], [-5.81, 5.777, -8.843], [-1.716, 5.796, -8.695], [1.94, 3.859, -7.54], [-9.639, 7.704, -7.536], [-5.781, 7.699, -7.508], [-1.93, 3.835, -7.471], [-5.807, 3.873, -7.442], [-7.702, 11.559, -6.152], [-3.894, 7.708, -6.106], [-7.73, 7.706, -6.147], [0.044, 3.855, -6.13], [-3.851, 3.856, -6.102], [0.0, 1.927, -4.769], [-7.708, 5.781, -4.769], [-7.708, 9.634, -4.769], [0.0, 5.781, -4.769], [-3.854, 5.781, -4.769], [-5.781, 9.634, -3.406], [-1.927, 5.781, -3.406], [-5.781, 5.781, -3.406], [1.927, 1.927, -3.406], [-1.927, 1.927, -3.406], [-9.634, 7.708, -2.044], [-1.927, 7.708, -2.044], [-5.781, 7.708, -2.044], [1.927, 3.854, -2.044], [-1.927, 3.854, -2.044], [-3.854, 7.708, -0.681], [0.0, 3.854, -0.681], [-3.854, 3.854, -0.681], [-7.708, 7.708, -0.681], [3.854, 3.854, -0.681], [-7.708, 5.781, 0.681], [0.0, 5.781, 0.681], [-3.854, 5.781, 0.681], [-7.708, 9.634, 0.681], [0.0, 1.927, 0.681], [-1.927, 5.781, 2.044], [-9.634, 9.634, 2.044], [-1.927, 1.927, 2.044], [-5.781, 5.781, 2.044], [-5.781, 9.634, 2.044], [-1.927, 7.708, 3.406], [1.927, 3.854, 3.406], [-1.927, 3.854, 3.406], [-5.781, 7.708, 3.406], [-9.634, 7.708, 3.406], [0.0, 3.854, 4.769], [-7.708, 7.708, 4.769], [3.854, 3.854, 4.769], [-3.854, 3.854, 4.769], [-3.854, 7.708, 4.769], [-0.001, 5.781, 6.128], [-7.709, 9.634, 6.13], [0.001, 1.926, 6.126], [-3.857, 5.78, 6.127], [-7.709, 5.782, 6.127], [-1.93, 5.778, 7.494], [-5.784, 5.779, 7.498], [-1.924, 1.93, 7.494], [-5.78, 9.64, 7.497], [-9.637, 9.626, 7.5], [1.927, 3.852, 8.842], [-5.784, 7.713, 8.849], [-1.936, 7.702, 8.85], [-1.925, 3.855, 8.856], [-9.635, 7.703, 8.871], [-3.862, 3.844, 10.222], [-3.865, 7.7, 10.229], [0.012, 3.867, 10.226], [-7.726, 11.546, 10.236], [-7.695, 7.717, 10.244], [-0.004, 1.929, 11.543], [-7.687, 5.776, 11.564], [-3.87, 5.768, 11.56], [-0.002, 5.784, 11.581], [-7.723, 9.634, 11.608], [-1.951, 5.772, 13.148], [-5.756, 9.729, 13.138], [-9.68, 9.52, 13.16], [-1.908, 2.072, 13.134], [-5.778, 5.68, 13.163], [-5.223, 3.466, 15.492], [-9.533, 7.632, 15.496], [-2.27, 4.036, 15.466], [-0.077, 2.015, 15.486], [-7.507, 5.438, 15.492], [-4.237, 6.365, 15.511], [0.642, 4.943, 15.513], [-6.579, 8.31, 15.522], [2.944, 2.968, 15.601], [-0.588, 3.686, 18.078], [2.416, 4.538, 18.147], [-2.694, 5.859, 18.097], [-3.57, 2.839, 18.042], [-4.887, 7.978, 18.124], [-5.71, 4.993, 18.104], [-6.976, 10.108, 18.161], [-7.872, 7.137, 18.098], [-10.001, 9.235, 18.167], [0.708, 4.986, 20.624], [-0.125, 1.996, 20.636], [-1.393, 7.168, 20.682], [-2.273, 4.175, 20.697], [-7.442, 5.466, 20.594], [-4.388, 6.348, 20.625], [-9.488, 7.591, 20.902], [-6.565, 8.376, 20.897], [-8.632, 10.528, 20.716]]}}, {"contact_face": "(0001)", "contact_strains_percent": [2.2, -4.6], "area_angstrom2": 89.1, "formula": "Cd47Ga54P60", "electron_barrier_eV": 1.53, "hole_barrier_eV": 0.7, "interface_energy_J_per_m2": 0.76, "rough_electron_barriers_at_the_semiconductors_upper_and_lower_faces_from_the_field_in_its_middle_eV": [1.42, 1.65], "k_mesh": [4, 4, 1], "largest_force_eV_per_angstrom": 0.08, "relaxation_settled": true, "thickest_mixed_layer_angstrom": 0.0, "contact_atoms": 47, "contact_atoms_over_3.6_angstrom_from_the_semiconductors": 34, "structure_from_the_learned_potential": {"lattice_angstrom": [[3.854, 7.707, 0.0], [-7.707, 7.707, 0.0], [4.04, 0.19, 38.298]], "species": ["Cd", "Cd", "Cd", "Cd", "Cd", "Cd", "Cd", "Cd", "Cd", "Cd", "Cd", "Cd", "Cd", "Cd", "Cd", "Cd", "Cd", "P", "P", "P", "P", "P", "P", "P", "Ga", "Ga", "Ga", "Ga", "Ga", "Ga", "P", "P", "P", "P", "P", "P", "Ga", "Ga", "Ga", "Ga", "Ga", "Ga", "P", "P", "P", "P", "P", "P", "Ga", "Ga", "Ga", "Ga", "Ga", "Ga", "P", "P", "P", "P", "P", "P", "Ga", "Ga", "Ga", "Ga", "Ga", "Ga", "P", "P", "P", "P", "P", "P", "Ga", "Ga", "Ga", "Ga", "Ga", "Ga", "P", "P", "P", "P", "P", "P", "Ga", "Ga", "Ga", "Ga", "Ga", "Ga", "P", "P", "P", "P", "P", "P", "Ga", "Ga", "Ga", "Ga", "Ga", "Ga", "P", "P", "P", "P", "P", "P", "Ga", "Ga", "Ga", "Ga", "Ga", "Ga", "P", "P", "P", "P", "P", "P", "Ga", "Ga", "Ga", "Ga", "Ga", "Ga", "P", "P", "P", "P", "P", "Cd", "Cd", "Cd", "Cd", "Cd", "Cd", "Cd", "Cd", "Cd", "Cd", "Cd", "Cd", "Cd", "Cd", "Cd", "Cd", "Cd", "Cd", "Cd", "Cd", "Cd", "Cd", "Cd", "Cd", "Cd", "Cd", "Cd", "Cd", "Cd", "Cd"], "cartesian_positions_angstrom": [[-1.946, 1.883, -17.298], [2.162, 4.389, -17.287], [-5.286, 7.092, -17.182], [-3.991, 9.605, -17.198], [-2.654, 12.128, -17.012], [-2.381, 7.101, -17.109], [-0.689, 4.434, -16.904], [0.511, 7.08, -16.783], [3.44, 7.011, -16.817], [-0.994, 9.618, -16.781], [-3.614, 4.492, -16.684], [0.823, 1.903, -16.22], [1.903, 5.59, -14.584], [-5.765, 5.937, -14.542], [-1.942, 5.793, -14.482], [1.976, 9.522, -14.464], [-2.765, 9.726, -14.352], [-5.457, 9.636, -14.026], [-1.953, 11.679, -12.985], [-1.927, 3.809, -12.982], [-1.942, 7.768, -12.995], [1.931, 7.538, -12.974], [-5.754, 11.453, -12.865], [-5.731, 7.821, -12.859], [-0.013, 11.541, -11.645], [-0.009, 7.712, -11.645], [3.812, 7.721, -11.58], [-0.055, 3.816, -11.575], [-3.786, 11.616, -11.533], [-3.766, 7.687, -11.531], [-0.007, 5.779, -10.247], [-0.005, 9.626, -10.246], [-3.852, 5.745, -10.217], [-3.825, 9.648, -10.203], [-0.017, 1.918, -10.192], [-3.846, 13.523, -10.182], [-1.921, 5.765, -8.865], [1.908, 5.793, -8.862], [-5.767, 9.637, -8.862], [1.902, 9.635, -8.856], [-1.906, 9.632, -8.851], [-5.762, 5.783, -8.84], [1.925, 3.86, -7.498], [-1.919, 7.697, -7.496], [-5.774, 7.714, -7.486], [-1.929, 3.848, -7.487], [1.914, 7.711, -7.488], [-1.918, 11.557, -7.483], [-0.002, 0.001, -6.138], [0.001, 3.854, -6.134], [-0.003, 7.707, -6.128], [-3.85, 3.856, -6.126], [-3.845, 7.708, -6.133], [-3.853, 11.563, -6.137], [0.0, 1.927, -4.769], [0.0, 5.781, -4.769], [0.0, 9.634, -4.769], [-3.854, 5.781, -4.769], [-3.854, 9.634, -4.769], [-3.854, 13.488, -4.769], [-5.781, 5.781, -3.406], [-5.781, 9.634, -3.406], [1.927, 5.781, -3.406], [-1.927, 1.927, -3.406], [-1.927, 5.781, -3.406], [-1.927, 9.634, -3.406], [-5.781, 7.708, -2.044], [1.927, 3.854, -2.044], [1.927, 7.708, -2.044], [-1.927, 3.854, -2.044], [-1.927, 7.708, -2.044], [-1.927, 11.561, -2.044], [-3.854, 3.854, -0.681], [-3.854, 7.708, -0.681], [-3.854, 11.561, -0.681], [0.0, 0.0, -0.681], [0.0, 3.854, -0.681], [0.0, 7.708, -0.681], [-3.854, 5.781, 0.681], [-3.854, 9.634, 0.681], [-3.854, 13.488, 0.681], [0.0, 1.927, 0.681], [0.0, 5.781, 0.681], [0.0, 9.634, 0.681], [1.927, 9.634, 2.044], [-1.927, 5.781, 2.044], [-1.927, 9.634, 2.044], [-5.781, 5.781, 2.044], [-5.781, 9.634, 2.044], [1.927, 5.781, 2.044], [-1.927, 3.854, 3.406], [-1.927, 7.708, 3.406], [-1.927, 11.561, 3.406], [-5.781, 7.708, 3.406], [1.927, 3.854, 3.406], [1.927, 7.708, 3.406], [0.0, 0.0, 4.769], [0.0, 3.854, 4.769], [0.0, 7.708, 4.769], [-3.854, 3.854, 4.769], [-3.854, 7.708, 4.769], [-3.854, 11.561, 4.769], [-0.004, 1.928, 6.137], [0.002, 5.78, 6.12], [0.003, 9.63, 6.129], [-3.856, 5.779, 6.123], [-3.856, 9.637, 6.13], [-3.86, 13.488, 6.127], [-1.923, 5.773, 7.478], [-1.929, 13.487, 7.484], [-1.923, 9.634, 7.487], [1.92, 5.78, 7.499], [-5.779, 9.649, 7.504], [1.922, 9.63, 7.515], [-1.913, 7.688, 8.843], [-1.933, 11.564, 8.845], [-5.784, 7.7, 8.854], [1.924, 7.697, 8.86], [-1.923, 3.873, 8.862], [1.908, 3.863, 8.867], [-3.834, 7.779, 10.169], [-3.847, 3.862, 10.2], [-3.872, 11.569, 10.219], [0.004, 7.716, 10.234], [-3.865, 15.399, 10.24], [-0.008, 3.851, 10.268], [-0.009, 9.672, 11.57], [-0.024, 1.901, 11.596], [-3.861, 9.629, 11.594], [-3.65, 13.475, 11.603], [-0.088, 5.797, 11.614], [-5.028, 5.735, 12.065], [-2.362, 5.918, 12.609], [2.005, 5.725, 13.049], [-5.811, 9.298, 13.137], [1.899, 9.541, 13.168], [-1.924, 9.97, 13.131], [-4.106, 7.26, 14.668], [-1.567, 12.308, 15.029], [0.384, 4.604, 15.335], [-1.278, 7.171, 15.458], [-6.942, 7.129, 15.479], [-4.416, 12.278, 15.547], [1.654, 7.24, 15.57], [0.016, 9.768, 15.534], [-2.512, 4.597, 15.433], [-0.87, 2.074, 15.83], [-2.887, 9.685, 15.878], [-5.738, 9.714, 15.957], [-4.398, 10.659, 18.436], [-2.796, 8.051, 18.56], [-1.226, 5.52, 18.469], [0.374, 2.997, 18.578], [-5.647, 8.007, 18.579], [-4.132, 5.591, 17.793], [-2.503, 2.982, 18.399], [3.013, 8.076, 18.463], [-3.121, 13.22, 18.503], [-1.51, 10.687, 18.428], [0.099, 8.079, 18.295], [1.689, 5.522, 18.373]]}, "structure_relaxed_in_r2scan": {"lattice_angstrom": [[3.854, 7.707, 0.0], [-7.707, 7.707, 0.0], [3.983, 0.171, 38.283]], "species": ["Cd", "Cd", "Cd", "Cd", "Cd", "Cd", "Cd", "Cd", "Cd", "Cd", "Cd", "Cd", "Cd", "Cd", "Cd", "Cd", "Cd", "P", "P", "P", "P", "P", "P", "P", "Ga", "Ga", "Ga", "Ga", "Ga", "Ga", "P", "P", "P", "P", "P", "P", "Ga", "Ga", "Ga", "Ga", "Ga", "Ga", "P", "P", "P", "P", "P", "P", "Ga", "Ga", "Ga", "Ga", "Ga", "Ga", "P", "P", "P", "P", "P", "P", "Ga", "Ga", "Ga", "Ga", "Ga", "Ga", "P", "P", "P", "P", "P", "P", "Ga", "Ga", "Ga", "Ga", "Ga", "Ga", "P", "P", "P", "P", "P", "P", "Ga", "Ga", "Ga", "Ga", "Ga", "Ga", "P", "P", "P", "P", "P", "P", "Ga", "Ga", "Ga", "Ga", "Ga", "Ga", "P", "P", "P", "P", "P", "P", "Ga", "Ga", "Ga", "Ga", "Ga", "Ga", "P", "P", "P", "P", "P", "P", "Ga", "Ga", "Ga", "Ga", "Ga", "Ga", "P", "P", "P", "P", "P", "Cd", "Cd", "Cd", "Cd", "Cd", "Cd", "Cd", "Cd", "Cd", "Cd", "Cd", "Cd", "Cd", "Cd", "Cd", "Cd", "Cd", "Cd", "Cd", "Cd", "Cd", "Cd", "Cd", "Cd", "Cd", "Cd", "Cd", "Cd", "Cd", "Cd"], "cartesian_positions_angstrom": [[-1.972, 1.894, -17.28], [2.154, 4.376, -17.268], [-5.303, 7.081, -17.155], [-3.997, 9.592, -17.233], [-2.642, 12.109, -16.953], [-2.374, 7.071, -17.173], [-0.692, 4.42, -16.912], [0.521, 7.073, -16.795], [3.422, 7.04, -16.768], [-1.018, 9.604, -16.807], [-3.61, 4.482, -16.695], [0.826, 1.9, -16.18], [1.85, 5.568, -14.576], [-5.755, 5.954, -14.506], [-1.877, 5.81, -14.517], [2.032, 9.513, -14.414], [-2.795, 9.74, -14.36], [-5.464, 9.641, -14.005], [-1.96, 11.677, -12.986], [-1.924, 3.836, -12.999], [-1.94, 7.782, -13.02], [1.932, 7.514, -12.97], [-5.756, 11.448, -12.852], [-5.735, 7.837, -12.841], [-0.012, 11.55, -11.657], [-0.016, 7.71, -11.654], [3.809, 7.711, -11.574], [-0.061, 3.83, -11.579], [-3.786, 11.621, -11.53], [-3.756, 7.68, -11.544], [-0.009, 5.784, -10.251], [-0.0, 9.63, -10.263], [-3.849, 5.744, -10.222], [-3.821, 9.644, -10.212], [-0.022, 1.922, -10.203], [-3.846, 13.524, -10.173], [-1.921, 5.767, -8.866], [1.905, 5.793, -8.861], [-5.768, 9.635, -8.871], [1.902, 9.635, -8.86], [-1.904, 9.634, -8.858], [-5.759, 5.783, -8.841], [1.924, 3.856, -7.504], [-1.921, 7.701, -7.501], [-5.773, 7.716, -7.492], [-1.927, 3.849, -7.491], [1.916, 7.712, -7.49], [-1.918, 11.558, -7.488], [-0.0, 0.001, -6.137], [0.002, 3.852, -6.135], [-0.005, 7.707, -6.13], [-3.85, 3.855, -6.128], [-3.846, 7.709, -6.134], [-3.854, 11.561, -6.137], [0.0, 1.927, -4.769], [0.0, 5.781, -4.769], [0.0, 9.634, -4.769], [-3.854, 5.781, -4.769], [-3.854, 9.634, -4.769], [-3.854, 13.488, -4.769], [-5.781, 5.781, -3.406], [-5.781, 9.634, -3.406], [1.927, 5.781, -3.406], [-1.927, 1.927, -3.406], [-1.927, 5.781, -3.406], [-1.927, 9.634, -3.406], [-5.781, 7.708, -2.044], [1.927, 3.854, -2.044], [1.927, 7.708, -2.044], [-1.927, 3.854, -2.044], [-1.927, 7.708, -2.044], [-1.927, 11.561, -2.044], [-3.854, 3.854, -0.681], [-3.854, 7.708, -0.681], [-3.854, 11.561, -0.681], [0.0, 0.0, -0.681], [0.0, 3.854, -0.681], [0.0, 7.708, -0.681], [-3.854, 5.781, 0.681], [-3.854, 9.634, 0.681], [-3.854, 13.488, 0.681], [0.0, 1.927, 0.681], [0.0, 5.781, 0.681], [0.0, 9.634, 0.681], [1.927, 9.634, 2.044], [-1.927, 5.781, 2.044], [-1.927, 9.634, 2.044], [-5.781, 5.781, 2.044], [-5.781, 9.634, 2.044], [1.927, 5.781, 2.044], [-1.927, 3.854, 3.406], [-1.927, 7.708, 3.406], [-1.927, 11.561, 3.406], [-5.781, 7.708, 3.406], [1.927, 3.854, 3.406], [1.927, 7.708, 3.406], [0.0, 0.0, 4.769], [0.0, 3.854, 4.769], [0.0, 7.708, 4.769], [-3.854, 3.854, 4.769], [-3.854, 7.708, 4.769], [-3.854, 11.561, 4.769], [-0.006, 1.928, 6.142], [0.002, 5.78, 6.125], [0.009, 9.631, 6.134], [-3.854, 5.78, 6.129], [-3.859, 9.634, 6.133], [-3.86, 13.488, 6.134], [-1.922, 5.762, 7.477], [-1.929, 13.477, 7.483], [-1.922, 9.636, 7.478], [1.918, 5.775, 7.498], [-5.783, 9.651, 7.498], [1.922, 9.634, 7.52], [-1.895, 7.685, 8.841], [-1.933, 11.553, 8.842], [-5.796, 7.699, 8.855], [1.93, 7.695, 8.866], [-1.93, 3.871, 8.878], [1.903, 3.859, 8.876], [-3.831, 7.866, 10.112], [-3.859, 3.889, 10.22], [-3.867, 11.562, 10.21], [0.018, 7.724, 10.246], [-3.87, 15.407, 10.257], [-0.014, 3.837, 10.276], [-0.008, 9.678, 11.566], [-0.041, 1.9, 11.625], [-3.858, 9.639, 11.605], [-3.636, 13.466, 11.589], [-0.05, 5.789, 11.614], [-4.995, 5.73, 12.038], [-2.316, 6.066, 12.614], [2.042, 5.706, 13.075], [-5.814, 9.233, 13.12], [1.872, 9.562, 13.2], [-1.911, 10.01, 13.128], [-4.124, 7.244, 14.542], [-1.588, 12.304, 14.98], [0.365, 4.604, 15.294], [-1.302, 7.174, 15.427], [-6.904, 7.128, 15.546], [-4.422, 12.31, 15.639], [1.655, 7.244, 15.566], [0.008, 9.764, 15.572], [-2.512, 4.59, 15.46], [-0.891, 2.065, 15.885], [-2.902, 9.67, 15.876], [-5.758, 9.741, 15.943], [-4.389, 10.663, 18.454], [-2.797, 8.053, 18.572], [-1.221, 5.521, 18.544], [0.382, 2.987, 18.584], [-5.643, 8.014, 18.6], [-4.119, 5.605, 17.75], [-2.488, 2.987, 18.38], [3.027, 8.063, 18.472], [-3.103, 13.217, 18.508], [-1.485, 10.695, 18.424], [0.112, 8.061, 18.266], [1.694, 5.508, 18.321]]}}, {"contact_face": "(0001)", "contact_strains_percent": [4.0, 0.1], "area_angstrom2": 118.8, "formula": "Cd83Ga69P70", "electron_barrier_eV": 1.49, "hole_barrier_eV": 0.75, "interface_energy_J_per_m2": 0.79, "k_mesh": [4, 4, 1], "largest_force_eV_per_angstrom": 0.053, "relaxation_settled": true, "thickest_mixed_layer_angstrom": 0.0, "contact_atoms": 83, "contact_atoms_over_3.6_angstrom_from_the_semiconductors": 61, "structure_from_the_learned_potential": {"lattice_angstrom": [[7.707, 7.707, 0.0], [-7.707, 7.707, 0.0], [2.84, -1.289, 39.854]], "species": ["Cd", "Cd", "Cd", "Cd", "Cd", "Cd", "Cd", "Cd", "Cd", "Cd", "Cd", "Cd", "Cd", "Cd", "Cd", "Cd", "Cd", "Cd", "Cd", "Cd", "Cd", "Cd", "Cd", "Cd", "Cd", "Cd", "Cd", "Cd", "Cd", "Cd", "Ga", "Ga", "Ga", "Ga", "Ga", "P", "P", "P", "P", "P", "P", "P", "P", "Ga", "Ga", "Ga", "Ga", "Ga", "Ga", "Ga", "Ga", "P", "P", "P", "P", "P", "P", "P", "P", "Ga", "Ga", "Ga", "Ga", "Ga", "Ga", "Ga", "Ga", "P", "P", "P", "P", "P", "P", "P", "P", "Ga", "Ga", "Ga", "Ga", "Ga", "Ga", "Ga", "Ga", "P", "P", "P", "P", "P", "P", "P", "P", "Ga", "Ga", "Ga", "Ga", "Ga", "Ga", "Ga", "Ga", "P", "P", "P", "P", "P", "P", "P", "P", "Ga", "Ga", "Ga", "Ga", "Ga", "Ga", "Ga", "Ga", "P", "P", "P", "P", "P", "P", "P", "P", "Ga", "Ga", "Ga", "Ga", "Ga", "Ga", "Ga", "Ga", "P", "P", "P", "P", "P", "P", "P", "P", "Ga", "Ga", "Ga", "Ga", "Ga", "Ga", "Ga", "Ga", "P", "P", "P", "P", "P", "P", "P", "P", "Ga", "Ga", "Ga", "Ga", "Ga", "Ga", "Ga", "Ga", "P", "P", "P", "P", "P", "P", "Cd", "Cd", "Cd", "Cd", "Cd", "Cd", "Cd", "Cd", "Cd", "Cd", "Cd", "Cd", "Cd", "Cd", "Cd", "Cd", "Cd", "Cd", "Cd", "Cd", "Cd", "Cd", "Cd", "Cd", "Cd", "Cd", "Cd", "Cd", "Cd", "Cd", "Cd", "Cd", "Cd", "Cd", "Cd", "Cd", "Cd", "Cd", "Cd", "Cd", "Cd", "Cd", "Cd", "Cd", "Cd", "Cd", "Cd", "Cd", "Cd", "Cd", "Cd", "Cd", "Cd"], "cartesian_positions_angstrom": [[-0.185, 3.139, -16.559], [-6.385, 8.112, -16.513], [6.07, 8.215, -16.521], [1.368, 10.696, -16.42], [-1.767, 10.582, -16.284], [-3.393, 8.109, -16.321], [-0.145, 8.126, -16.338], [4.438, 10.772, -16.591], [2.795, 3.032, -16.362], [-1.769, 5.646, -16.382], [3.007, 8.107, -16.272], [4.449, 5.53, -16.125], [-4.874, 5.541, -16.001], [-0.202, 13.274, -16.15], [1.344, 5.636, -15.935], [-1.913, 3.832, -14.031], [0.361, 1.796, -13.968], [3.222, 9.853, -13.936], [-1.798, 12.148, -13.757], [-1.835, 6.88, -13.756], [5.333, 7.408, -13.837], [0.063, 9.639, -13.74], [-3.789, 9.662, -13.762], [-5.397, 7.247, -13.484], [1.398, 12.266, -13.46], [2.364, 4.404, -13.467], [1.693, 7.206, -13.322], [-0.1, 3.866, -11.826], [7.459, 7.624, -11.857], [-3.804, 3.889, -11.813], [3.894, 7.663, -11.6], [-3.305, 11.562, -11.493], [-0.545, 7.767, -11.488], [-3.306, 7.792, -11.525], [-0.569, 11.518, -11.403], [-0.021, 5.845, -10.277], [-3.821, 5.867, -10.283], [3.888, 5.764, -10.222], [-0.026, 13.435, -10.226], [-0.018, 1.89, -10.266], [3.878, 9.572, -10.255], [-3.783, 9.662, -10.18], [-0.063, 9.621, -10.158], [1.904, 5.792, -8.897], [-5.764, 5.796, -8.913], [1.882, 1.919, -8.917], [1.963, 9.612, -8.884], [-1.922, 5.77, -8.868], [-1.895, 1.909, -8.88], [-1.904, 13.515, -8.809], [-1.934, 9.632, -8.721], [1.944, 11.563, -7.534], [1.918, 3.854, -7.534], [-5.78, 7.708, -7.518], [-1.932, 3.844, -7.512], [1.928, 7.7, -7.5], [5.785, 7.724, -7.47], [-1.931, 11.587, -7.445], [-1.93, 7.67, -7.453], [7.719, 7.711, -6.135], [-0.003, 3.853, -6.15], [-3.848, 3.854, -6.145], [-3.868, 7.704, -6.129], [-3.877, 11.566, -6.13], [3.855, 7.709, -6.13], [0.007, 7.704, -6.125], [0.024, 11.566, -6.135], [0.0, 1.927, -4.769], [0.0, 5.781, -4.769], [-3.854, 5.781, -4.769], [-3.854, 9.634, -4.769], [3.854, 5.781, -4.769], [3.854, 9.634, -4.769], [0.0, 9.634, -4.769], [0.0, 13.488, -4.769], [1.927, 13.488, -3.406], [1.927, 1.927, -3.406], [-1.927, 1.927, -3.406], [-1.927, 5.781, -3.406], [-1.927, 9.634, -3.406], [5.781, 5.781, -3.406], [1.927, 5.781, -3.406], [1.927, 9.634, -3.406], [-5.781, 7.708, -2.044], [1.927, 3.854, -2.044], [-1.927, 3.854, -2.044], [-1.927, 7.708, -2.044], [-1.927, 11.561, -2.044], [5.781, 7.708, -2.044], [1.927, 7.708, -2.044], [1.927, 11.561, -2.044], [-3.854, 3.854, -0.681], [-3.854, 7.708, -0.681], [7.708, 7.708, -0.681], [0.0, 3.854, -0.681], [0.0, 7.708, -0.681], [0.0, 11.561, -0.681], [-3.854, 11.561, -0.681], [3.854, 7.708, -0.681], [-3.854, 5.781, 0.681], [-3.854, 9.634, 0.681], [0.0, 1.927, 0.681], [0.0, 5.781, 0.681], [0.0, 9.634, 0.681], [0.0, 13.488, 0.681], [3.854, 5.781, 0.681], [3.854, 9.634, 0.681], [-1.927, 1.927, 2.044], [-1.927, 5.781, 2.044], [-5.781, 5.781, 2.044], [-5.781, 9.634, 2.044], [1.927, 5.781, 2.044], [1.927, 9.634, 2.044], [-1.927, 9.634, 2.044], [-1.927, 13.488, 2.044], [-1.927, 3.854, 3.406], [-1.927, 7.708, 3.406], [-5.781, 7.708, 3.406], [1.927, 3.854, 3.406], [1.927, 7.708, 3.406], [1.927, 11.561, 3.406], [-1.927, 11.561, 3.406], [5.781, 7.708, 3.406], [7.708, 7.708, 4.769], [0.0, 3.854, 4.769], [3.854, 11.561, 4.769], [-3.854, 7.708, 4.769], [-3.854, 11.561, 4.769], [3.854, 7.708, 4.769], [0.0, 7.708, 4.769], [0.0, 11.561, 4.769], [-0.002, 1.926, 6.143], [0.004, 5.775, 6.134], [-3.858, 5.774, 6.114], [-3.859, 9.64, 6.116], [3.854, 5.784, 6.124], [3.856, 9.63, 6.122], [0.002, 9.64, 6.137], [-0.004, 13.489, 6.14], [-1.94, 5.759, 7.477], [-1.941, 9.655, 7.482], [1.938, 13.473, 7.492], [1.942, 9.633, 7.502], [-5.766, 9.645, 7.499], [1.941, 5.784, 7.503], [5.766, 5.798, 7.51], [5.766, 9.615, 7.51], [-1.961, 7.703, 8.803], [1.93, 7.708, 8.858], [-5.745, 7.7, 8.844], [1.937, 11.562, 8.872], [-1.96, 11.572, 8.865], [1.945, 3.853, 8.874], [-1.96, 3.843, 8.859], [5.771, 7.706, 8.896], [-0.03, 7.707, 10.159], [-0.013, 11.562, 10.203], [-0.011, 3.857, 10.193], [-7.665, 7.704, 10.202], [-3.85, 7.674, 10.261], [3.827, 7.714, 10.276], [3.838, 11.565, 10.28], [3.84, 3.879, 10.289], [-0.239, 9.624, 11.529], [-0.223, 5.787, 11.531], [0.16, 13.483, 11.564], [0.163, 1.934, 11.546], [3.797, 9.648, 11.668], [3.811, 5.791, 11.684], [-2.676, 9.563, 12.013], [-2.648, 5.837, 12.069], [-5.292, 5.759, 12.581], [-5.307, 9.673, 12.605], [-1.821, 13.638, 13.103], [5.881, 9.449, 13.056], [1.724, 9.541, 13.085], [1.735, 5.844, 13.102], [-3.506, 10.376, 14.864], [-3.557, 5.178, 14.919], [-0.476, 10.301, 15.035], [-0.538, 5.217, 14.999], [1.06, 12.842, 15.322], [-2.02, 7.777, 15.012], [7.251, 7.768, 15.235], [4.238, 7.762, 15.298], [-5.178, 7.782, 15.105], [1.044, 2.725, 15.322], [1.124, 7.724, 15.401], [2.692, 10.366, 15.667], [2.774, 5.138, 15.69], [-2.002, 2.756, 15.722], [-1.926, 12.753, 15.823], [-0.398, 1.722, 18.071], [5.746, 6.888, 18.196], [4.179, 4.278, 18.278], [-5.019, 9.444, 17.877], [-1.975, 4.379, 18.207], [4.183, 9.444, 18.204], [2.622, 6.901, 18.176], [1.071, 4.334, 18.131], [-3.539, 6.853, 17.695], [2.63, 12.047, 18.132], [1.042, 9.425, 18.139], [-0.48, 6.875, 17.921], [-6.602, 6.868, 17.995], [-0.426, 11.954, 18.284], [-2.009, 9.426, 17.943], [1.116, 2.644, 20.657], [7.292, 7.752, 20.752], [-1.958, 12.888, 21.036], [-3.486, 10.342, 20.781], [-0.459, 5.215, 20.862], [-2.011, 2.666, 20.832], [4.195, 7.741, 20.801], [2.661, 5.19, 20.911], [-1.986, 7.766, 20.696], [-3.544, 5.206, 20.74], [2.624, 10.334, 20.916], [1.07, 7.753, 20.809], [-5.024, 7.783, 20.6], [1.121, 12.888, 20.823], [-0.431, 10.321, 20.932]]}, "structure_relaxed_in_r2scan": {"lattice_angstrom": [[7.707, 7.707, 0.0], [-7.707, 7.707, 0.0], [2.808, -1.278, 39.705]], "species": ["Cd", "Cd", "Cd", "Cd", "Cd", "Cd", "Cd", "Cd", "Cd", "Cd", "Cd", "Cd", "Cd", "Cd", "Cd", "Cd", "Cd", "Cd", "Cd", "Cd", "Cd", "Cd", "Cd", "Cd", "Cd", "Cd", "Cd", "Cd", "Cd", "Cd", "Ga", "Ga", "Ga", "Ga", "Ga", "P", "P", "P", "P", "P", "P", "P", "P", "Ga", "Ga", "Ga", "Ga", "Ga", "Ga", "Ga", "Ga", "P", "P", "P", "P", "P", "P", "P", "P", "Ga", "Ga", "Ga", "Ga", "Ga", "Ga", "Ga", "Ga", "P", "P", "P", "P", "P", "P", "P", "P", "Ga", "Ga", "Ga", "Ga", "Ga", "Ga", "Ga", "Ga", "P", "P", "P", "P", "P", "P", "P", "P", "Ga", "Ga", "Ga", "Ga", "Ga", "Ga", "Ga", "Ga", "P", "P", "P", "P", "P", "P", "P", "P", "Ga", "Ga", "Ga", "Ga", "Ga", "Ga", "Ga", "Ga", "P", "P", "P", "P", "P", "P", "P", "P", "Ga", "Ga", "Ga", "Ga", "Ga", "Ga", "Ga", "Ga", "P", "P", "P", "P", "P", "P", "P", "P", "Ga", "Ga", "Ga", "Ga", "Ga", "Ga", "Ga", "Ga", "P", "P", "P", "P", "P", "P", "P", "P", "Ga", "Ga", "Ga", "Ga", "Ga", "Ga", "Ga", "Ga", "P", "P", "P", "P", "P", "P", "Cd", "Cd", "Cd", "Cd", "Cd", "Cd", "Cd", "Cd", "Cd", "Cd", "Cd", "Cd", "Cd", "Cd", "Cd", "Cd", "Cd", "Cd", "Cd", "Cd", "Cd", "Cd", "Cd", "Cd", "Cd", "Cd", "Cd", "Cd", "Cd", "Cd", "Cd", "Cd", "Cd", "Cd", "Cd", "Cd", "Cd", "Cd", "Cd", "Cd", "Cd", "Cd", "Cd", "Cd", "Cd", "Cd", "Cd", "Cd", "Cd", "Cd", "Cd", "Cd", "Cd"], "cartesian_positions_angstrom": [[-0.172, 3.122, -16.553], [-6.38, 8.124, -16.499], [6.077, 8.214, -16.503], [1.356, 10.692, -16.366], [-1.769, 10.56, -16.154], [-3.386, 8.091, -16.383], [-0.155, 8.104, -16.336], [4.43, 10.764, -16.56], [2.82, 3.037, -16.36], [-1.759, 5.619, -16.339], [3.015, 8.112, -16.292], [4.473, 5.555, -16.103], [-4.857, 5.539, -15.953], [-0.187, 13.275, -16.142], [1.369, 5.635, -15.928], [-1.904, 3.809, -14.022], [0.36, 1.804, -13.94], [3.227, 9.86, -13.924], [-1.835, 12.171, -13.713], [-1.884, 6.831, -13.733], [5.354, 7.42, -13.82], [0.083, 9.613, -13.724], [-3.74, 9.626, -13.787], [-5.437, 7.259, -13.475], [1.4, 12.25, -13.47], [2.344, 4.344, -13.493], [1.716, 7.17, -13.332], [-0.082, 3.888, -11.828], [7.465, 7.632, -11.84], [-3.756, 3.889, -11.807], [3.91, 7.663, -11.594], [-3.375, 11.581, -11.504], [-0.529, 7.786, -11.51], [-3.329, 7.799, -11.532], [-0.539, 11.538, -11.429], [-0.019, 5.867, -10.279], [-3.836, 5.875, -10.284], [3.865, 5.773, -10.203], [-0.027, 13.441, -10.214], [-0.018, 1.906, -10.267], [3.862, 9.574, -10.254], [-3.799, 9.675, -10.198], [-0.058, 9.64, -10.175], [1.891, 5.8, -8.89], [-5.77, 5.797, -8.91], [1.878, 1.921, -8.918], [1.956, 9.618, -8.883], [-1.928, 5.779, -8.88], [-1.905, 1.913, -8.89], [-1.915, 13.518, -8.81], [-1.938, 9.644, -8.745], [1.943, 11.568, -7.533], [1.914, 3.854, -7.534], [-5.78, 7.713, -7.519], [-1.934, 3.848, -7.519], [1.922, 7.707, -7.497], [5.784, 7.731, -7.469], [-1.934, 11.59, -7.446], [-1.933, 7.683, -7.464], [7.72, 7.71, -6.133], [-0.006, 3.853, -6.15], [-3.851, 3.854, -6.144], [-3.869, 7.704, -6.13], [-3.882, 11.566, -6.13], [3.85, 7.709, -6.13], [0.002, 7.704, -6.125], [0.022, 11.566, -6.134], [0.0, 1.927, -4.769], [0.0, 5.781, -4.769], [-3.854, 5.781, -4.769], [-3.854, 9.634, -4.769], [3.854, 5.781, -4.769], [3.854, 9.634, -4.769], [0.0, 9.634, -4.769], [0.0, 13.488, -4.769], [1.927, 13.488, -3.406], [1.927, 1.927, -3.406], [-1.927, 1.927, -3.406], [-1.927, 5.781, -3.406], [-1.927, 9.634, -3.406], [5.781, 5.781, -3.406], [1.927, 5.781, -3.406], [1.927, 9.634, -3.406], [-5.781, 7.708, -2.044], [1.927, 3.854, -2.044], [-1.927, 3.854, -2.044], [-1.927, 7.708, -2.044], [-1.927, 11.561, -2.044], [5.781, 7.708, -2.044], [1.927, 7.708, -2.044], [1.927, 11.561, -2.044], [-3.854, 3.854, -0.681], [-3.854, 7.708, -0.681], [7.708, 7.708, -0.681], [0.0, 3.854, -0.681], [0.0, 7.708, -0.681], [0.0, 11.561, -0.681], [-3.854, 11.561, -0.681], [3.854, 7.708, -0.681], [-3.854, 5.781, 0.681], [-3.854, 9.634, 0.681], [0.0, 1.927, 0.681], [0.0, 5.781, 0.681], [0.0, 9.634, 0.681], [0.0, 13.488, 0.681], [3.854, 5.781, 0.681], [3.854, 9.634, 0.681], [-1.927, 1.927, 2.044], [-1.927, 5.781, 2.044], [-5.781, 5.781, 2.044], [-5.781, 9.634, 2.044], [1.927, 5.781, 2.044], [1.927, 9.634, 2.044], [-1.927, 9.634, 2.044], [-1.927, 13.488, 2.044], [-1.927, 3.854, 3.406], [-1.927, 7.708, 3.406], [-5.781, 7.708, 3.406], [1.927, 3.854, 3.406], [1.927, 7.708, 3.406], [1.927, 11.561, 3.406], [-1.927, 11.561, 3.406], [5.781, 7.708, 3.406], [7.708, 7.708, 4.769], [0.0, 3.854, 4.769], [3.854, 11.561, 4.769], [-3.854, 7.708, 4.769], [-3.854, 11.561, 4.769], [3.854, 7.708, 4.769], [0.0, 7.708, 4.769], [0.0, 11.561, 4.769], [0.003, 1.926, 6.15], [0.007, 5.774, 6.143], [-3.857, 5.774, 6.121], [-3.855, 9.641, 6.122], [3.855, 5.784, 6.131], [3.854, 9.631, 6.131], [0.005, 9.64, 6.143], [-0.002, 13.49, 6.15], [-1.938, 5.761, 7.483], [-1.939, 9.652, 7.486], [1.943, 13.475, 7.501], [1.939, 9.633, 7.509], [-5.76, 9.645, 7.505], [1.943, 5.783, 7.509], [5.766, 5.8, 7.512], [5.768, 9.615, 7.507], [-1.97, 7.705, 8.813], [1.928, 7.709, 8.875], [-5.718, 7.703, 8.858], [1.945, 11.56, 8.889], [-1.954, 11.574, 8.871], [1.952, 3.856, 8.89], [-1.957, 3.839, 8.865], [5.772, 7.711, 8.905], [-0.039, 7.706, 10.173], [-0.012, 11.563, 10.214], [-0.012, 3.854, 10.202], [-7.652, 7.705, 10.194], [-3.844, 7.69, 10.309], [3.826, 7.718, 10.286], [3.85, 11.54, 10.302], [3.855, 3.899, 10.309], [-0.238, 9.626, 11.54], [-0.223, 5.784, 11.537], [0.155, 13.49, 11.561], [0.16, 1.927, 11.543], [3.803, 9.631, 11.702], [3.819, 5.809, 11.695], [-2.668, 9.569, 12.03], [-2.651, 5.823, 12.044], [-5.291, 5.765, 12.558], [-5.301, 9.697, 12.572], [-1.807, 13.748, 13.11], [5.902, 9.373, 13.077], [1.712, 9.53, 13.109], [1.738, 5.847, 13.111], [-3.517, 10.366, 14.833], [-3.558, 5.197, 14.875], [-0.479, 10.305, 15.068], [-0.542, 5.226, 14.947], [1.058, 12.858, 15.328], [-2.009, 7.775, 15.134], [7.244, 7.763, 15.318], [4.207, 7.77, 15.337], [-5.168, 7.77, 15.107], [1.031, 2.698, 15.306], [1.13, 7.72, 15.454], [2.694, 10.406, 15.68], [2.739, 5.09, 15.709], [-2.01, 2.786, 15.705], [-1.97, 12.733, 15.785], [-0.395, 1.728, 18.045], [5.734, 6.901, 18.168], [4.199, 4.29, 18.268], [-5.013, 9.475, 17.846], [-1.996, 4.381, 18.207], [4.171, 9.452, 18.169], [2.616, 6.894, 18.17], [1.057, 4.321, 18.145], [-3.546, 6.859, 17.669], [2.641, 12.071, 18.125], [1.048, 9.466, 18.167], [-0.472, 6.871, 17.946], [-6.614, 6.858, 18.001], [-0.433, 11.987, 18.27], [-1.988, 9.453, 17.941], [1.104, 2.605, 20.606], [7.283, 7.748, 20.699], [-1.956, 12.871, 20.945], [-3.472, 10.313, 20.701], [-0.462, 5.172, 20.784], [-2.034, 2.652, 20.777], [4.17, 7.736, 20.744], [2.668, 5.144, 20.853], [-1.977, 7.746, 20.615], [-3.553, 5.193, 20.685], [2.6, 10.334, 20.887], [1.061, 7.738, 20.755], [-5.01, 7.766, 20.492], [1.116, 12.894, 20.759], [-0.406, 10.33, 20.919]]}}, {"contact_face": "(10-10)", "contact_strains_percent": [5.4, 2.8], "area_angstrom2": 74.3, "formula": "Cd44Ga40P44", "electron_barrier_eV": 1.42, "hole_barrier_eV": 0.81, "interface_energy_J_per_m2": 0.82, "rough_electron_barriers_at_the_semiconductors_upper_and_lower_faces_from_the_field_in_its_middle_eV": [1.63, 1.21], "k_mesh": [4, 4, 1], "largest_force_eV_per_angstrom": 0.056, "relaxation_settled": true, "thickest_mixed_layer_angstrom": 0.0, "contact_atoms": 44, "contact_atoms_over_3.6_angstrom_from_the_semiconductors": 33, "structure_from_the_learned_potential": {"lattice_angstrom": [[3.854, 7.707, 0.0], [-7.707, 3.854, 0.0], [0.715, -3.586, 37.251]], "species": ["Cd", "Cd", "Cd", "Cd", "Cd", "Cd", "Cd", "Cd", "Cd", "Cd", "P", "P", "P", "P", "Cd", "Ga", "Ga", "Ga", "Ga", "Ga", "P", "P", "P", "P", "P", "Ga", "Ga", "Ga", "Ga", "Ga", "P", "P", "P", "P", "P", "Ga", "Ga", "Ga", "Ga", "Ga", "P", "P", "P", "P", "P", "Ga", "Ga", "Ga", "Ga", "Ga", "P", "P", "P", "P", "P", "Ga", "Ga", "Ga", "Ga", "Ga", "P", "P", "P", "P", "P", "Ga", "Ga", "Ga", "Ga", "Ga", "P", "P", "P", "P", "P", "Ga", "Ga", "Ga", "Ga", "Ga", "P", "P", "P", "P", "P", "Ga", "Ga", "Ga", "Ga", "Ga", "P", "P", "P", "P", "P", "Cd", "Cd", "Cd", "Cd", "Cd", "Cd", "Cd", "Cd", "Cd", "Cd", "Cd", "Cd", "Cd", "Cd", "Cd", "Cd", "Cd", "Cd", "Cd", "Cd", "Cd", "Cd", "Cd", "Cd", "Cd", "Cd", "Cd", "Cd", "Cd", "Cd", "Cd", "Cd", "Cd"], "cartesian_positions_angstrom": [[-6.362, 4.758, -14.408], [-3.286, 5.156, -14.378], [1.576, 7.573, -14.074], [-0.345, 5.242, -13.432], [-1.726, 7.584, -14.175], [0.917, 2.894, -12.431], [-3.96, 7.768, -11.857], [-3.738, 3.719, -11.863], [-0.332, 0.191, -11.875], [0.211, 7.242, -11.428], [-3.844, 5.748, -10.339], [-3.869, 9.766, -10.311], [0.004, 9.456, -10.294], [0.001, 2.108, -10.121], [-0.04, 4.691, -10.318], [-1.932, 9.649, -8.946], [-2.012, 1.933, -8.845], [-5.715, 5.75, -8.863], [-2.057, 5.795, -8.823], [2.031, 5.816, -8.834], [-1.951, 3.856, -7.475], [-5.755, 7.707, -7.506], [-5.765, 3.832, -7.506], [-1.93, 7.73, -7.527], [1.926, 7.716, -7.482], [-0.012, 7.706, -6.136], [-3.872, 3.856, -6.112], [-3.838, 7.713, -6.128], [0.02, -0.002, -6.137], [0.011, 3.854, -6.137], [-3.854, 1.927, -4.769], [-3.854, 5.781, -4.769], [-3.854, 9.634, -4.769], [0.0, 1.927, -4.769], [0.0, 5.781, -4.769], [1.927, 5.781, -3.406], [-1.927, 1.927, -3.406], [-1.927, 5.781, -3.406], [-1.927, 9.634, -3.406], [-5.781, 5.781, -3.406], [1.927, 7.708, -2.044], [-1.927, 3.854, -2.044], [-1.927, 7.708, -2.044], [-5.781, 3.854, -2.044], [1.927, 3.854, -2.044], [-3.854, 7.708, -0.681], [0.0, 0.0, -0.681], [0.0, 3.854, -0.681], [0.0, 7.708, -0.681], [-3.854, 3.854, -0.681], [-3.854, 9.634, 0.681], [0.0, 1.927, 0.681], [0.0, 5.781, 0.681], [0.0, 9.634, 0.681], [-3.854, 5.781, 0.681], [-1.927, 5.781, 2.044], [-1.927, 9.634, 2.044], [-5.781, 5.781, 2.044], [1.927, 5.781, 2.044], [-1.927, 1.927, 2.044], [-1.927, 7.708, 3.406], [-5.781, 3.854, 3.406], [1.927, 3.854, 3.406], [1.927, 7.708, 3.406], [-1.927, 3.854, 3.406], [0.0, 3.854, 4.769], [0.0, 7.708, 4.769], [-3.854, 3.854, 4.769], [-3.854, 7.708, 4.769], [-3.854, 11.561, 4.769], [-0.023, 5.793, 6.13], [0.004, 9.615, 6.131], [-3.835, 5.781, 6.135], [-3.844, 9.632, 6.098], [-0.019, 1.932, 6.139], [1.936, 5.846, 7.436], [-5.776, 5.77, 7.476], [-1.935, 9.546, 7.48], [-1.942, 1.955, 7.541], [-1.926, 5.797, 7.556], [-5.76, 3.772, 8.762], [1.917, 3.919, 8.737], [1.956, 7.718, 8.873], [-1.973, 3.882, 8.935], [-1.969, 7.694, 8.973], [0.055, 3.894, 10.154], [-3.764, 11.487, 10.18], [-3.965, 3.818, 10.286], [0.052, 7.748, 10.279], [-4.018, 7.754, 10.273], [0.642, 1.924, 11.382], [-4.798, 5.78, 11.538], [-3.534, 1.952, 11.68], [-0.077, 5.779, 11.58], [-3.837, 9.64, 11.667], [-1.346, 2.058, 13.067], [-1.757, 9.361, 13.063], [1.863, 5.848, 13.208], [-1.776, 5.957, 13.365], [-4.537, 5.46, 14.072], [-5.183, 7.596, 15.881], [1.185, 8.623, 15.478], [0.435, 1.738, 15.376], [-2.175, 7.863, 15.49], [-4.208, 10.405, 15.498], [0.247, 5.797, 15.73], [-5.052, 3.075, 15.59], [-2.152, 3.905, 15.347], [-3.094, 6.709, 17.982], [-5.746, 5.385, 18.033], [-0.278, 7.842, 17.966], [-0.902, 0.778, 18.01], [2.094, 5.503, 18.218], [-0.359, 3.812, 17.803], [-2.628, 9.977, 18.054], [-3.365, 3.437, 17.984], [-4.278, 5.885, 20.56], [0.725, 0.704, 20.744], [-1.274, 6.074, 20.244], [1.52, 7.475, 20.354], [1.018, 3.984, 20.556], [-1.7, 2.857, 20.326], [-3.765, 8.906, 20.562], [-4.625, 2.137, 20.314], [-4.455, 3.974, 22.669], [-0.688, -0.904, 22.904], [-2.792, 6.263, 23.188], [0.207, 6.541, 22.838]]}, "structure_relaxed_in_r2scan": {"lattice_angstrom": [[3.854, 7.707, 0.0], [-7.707, 3.854, 0.0], [0.779, -3.554, 37.265]], "species": ["Cd", "Cd", "Cd", "Cd", "Cd", "Cd", "Cd", "Cd", "Cd", "Cd", "P", "P", "P", "P", "Cd", "Ga", "Ga", "Ga", "Ga", "Ga", "P", "P", "P", "P", "P", "Ga", "Ga", "Ga", "Ga", "Ga", "P", "P", "P", "P", "P", "Ga", "Ga", "Ga", "Ga", "Ga", "P", "P", "P", "P", "P", "Ga", "Ga", "Ga", "Ga", "Ga", "P", "P", "P", "P", "P", "Ga", "Ga", "Ga", "Ga", "Ga", "P", "P", "P", "P", "P", "Ga", "Ga", "Ga", "Ga", "Ga", "P", "P", "P", "P", "P", "Ga", "Ga", "Ga", "Ga", "Ga", "P", "P", "P", "P", "P", "Ga", "Ga", "Ga", "Ga", "Ga", "P", "P", "P", "P", "P", "Cd", "Cd", "Cd", "Cd", "Cd", "Cd", "Cd", "Cd", "Cd", "Cd", "Cd", "Cd", "Cd", "Cd", "Cd", "Cd", "Cd", "Cd", "Cd", "Cd", "Cd", "Cd", "Cd", "Cd", "Cd", "Cd", "Cd", "Cd", "Cd", "Cd", "Cd", "Cd", "Cd"], "cartesian_positions_angstrom": [[-6.411, 4.718, -14.372], [-3.277, 5.116, -14.454], [1.632, 7.628, -14.108], [-0.306, 5.215, -13.441], [-1.724, 7.541, -14.145], [0.915, 2.875, -12.417], [-3.966, 7.777, -11.87], [-3.726, 3.72, -11.879], [-0.381, 0.222, -11.863], [0.186, 7.323, -11.562], [-3.821, 5.749, -10.341], [-3.869, 9.781, -10.312], [-0.003, 9.464, -10.288], [-0.001, 2.163, -10.1], [-0.023, 4.763, -10.367], [-1.936, 9.644, -8.944], [-2.01, 1.934, -8.856], [-5.711, 5.754, -8.878], [-2.065, 5.778, -8.806], [2.073, 5.798, -8.807], [-1.957, 3.847, -7.463], [-5.751, 7.694, -7.496], [-5.765, 3.835, -7.514], [-1.929, 7.729, -7.526], [1.919, 7.718, -7.486], [-0.012, 7.706, -6.134], [-3.879, 3.854, -6.11], [-3.836, 7.71, -6.122], [0.018, -0.001, -6.14], [0.006, 3.852, -6.137], [-3.854, 1.927, -4.769], [-3.854, 5.781, -4.769], [-3.854, 9.634, -4.769], [0.0, 1.927, -4.769], [0.0, 5.781, -4.769], [1.927, 5.781, -3.406], [-1.927, 1.927, -3.406], [-1.927, 5.781, -3.406], [-1.927, 9.634, -3.406], [-5.781, 5.781, -3.406], [1.927, 7.708, -2.044], [-1.927, 3.854, -2.044], [-1.927, 7.708, -2.044], [-5.781, 3.854, -2.044], [1.927, 3.854, -2.044], [-3.854, 7.708, -0.681], [0.0, 0.0, -0.681], [0.0, 3.854, -0.681], [0.0, 7.708, -0.681], [-3.854, 3.854, -0.681], [-3.854, 9.634, 0.681], [0.0, 1.927, 0.681], [0.0, 5.781, 0.681], [0.0, 9.634, 0.681], [-3.854, 5.781, 0.681], [-1.927, 5.781, 2.044], [-1.927, 9.634, 2.044], [-5.781, 5.781, 2.044], [1.927, 5.781, 2.044], [-1.927, 1.927, 2.044], [-1.927, 7.708, 3.406], [-5.781, 3.854, 3.406], [1.927, 3.854, 3.406], [1.927, 7.708, 3.406], [-1.927, 3.854, 3.406], [0.0, 3.854, 4.769], [0.0, 7.708, 4.769], [-3.854, 3.854, 4.769], [-3.854, 7.708, 4.769], [-3.854, 11.561, 4.769], [-0.02, 5.794, 6.13], [0.003, 9.618, 6.132], [-3.836, 5.782, 6.138], [-3.846, 9.633, 6.1], [-0.017, 1.932, 6.142], [1.934, 5.846, 7.438], [-5.777, 5.768, 7.479], [-1.938, 9.546, 7.477], [-1.944, 1.95, 7.533], [-1.924, 5.793, 7.548], [-5.759, 3.77, 8.765], [1.919, 3.92, 8.742], [1.956, 7.718, 8.872], [-1.972, 3.877, 8.923], [-1.969, 7.694, 8.96], [0.048, 3.889, 10.148], [-3.768, 11.488, 10.18], [-3.957, 3.814, 10.277], [0.042, 7.753, 10.265], [-4.008, 7.757, 10.269], [0.65, 1.925, 11.373], [-4.796, 5.779, 11.512], [-3.53, 1.944, 11.661], [-0.093, 5.78, 11.554], [-3.831, 9.644, 11.659], [-1.334, 2.076, 13.063], [-1.748, 9.373, 13.08], [1.85, 5.885, 13.188], [-1.779, 5.934, 13.372], [-4.564, 5.447, 14.054], [-5.176, 7.534, 15.922], [1.142, 8.58, 15.416], [0.423, 1.666, 15.407], [-2.14, 7.848, 15.528], [-4.187, 10.325, 15.488], [0.273, 5.726, 15.688], [-5.085, 3.081, 15.619], [-2.172, 3.868, 15.358], [-3.098, 6.673, 18.004], [-5.785, 5.432, 18.09], [-0.293, 7.814, 17.953], [-0.94, 0.795, 18.014], [2.136, 5.508, 18.204], [-0.366, 3.825, 17.786], [-2.628, 9.988, 18.083], [-3.436, 3.439, 17.988], [-4.29, 5.867, 20.616], [0.694, 0.719, 20.758], [-1.265, 6.141, 20.258], [1.532, 7.46, 20.357], [1.039, 4.012, 20.558], [-1.716, 2.961, 20.3], [-3.762, 8.896, 20.581], [-4.61, 2.092, 20.349], [-4.361, 3.932, 22.696], [-0.661, -0.857, 22.938], [-2.728, 6.241, 23.167], [0.236, 6.557, 22.852]]}}], "notes_on_the_results": {"notes": ["in cells 1, 2 and 4 the two interfaces together are rich in the semiconductor's anions, as the search could choose among a face's endings and add atoms; a real contact with fewer to draw on could have another barrier", "the chemical potentials given are in the middle of the range that the two crystals allow; the search could add or remove atoms at those, as if from a reservoir, and the interface energy includes what that gained; had the two crystals been their only source, with pure elements left over, the same cells would give about 1.0 J/m², or less if those elements reacted in turn"]}, "run_times": ["structure search with the learned potential PET-MAD, 4 runs (128 to 222 atoms): 413 to 680 s each on 16 vCPUs (AMD EPYC, Intel Xeon).", "r²SCAN relaxation in our DFT code, 3 runs (128 to 161 atoms): 145 to 1,178 s each on 16 vCPUs (AMD EPYC, Intel Xeon).", "r²SCAN single point in our DFT code (130 atoms): 692 s on 16 vCPUs (AMD EPYC).", "r²SCAN single point in our DFT code, 2 runs (161 to 222 atoms): 147 to 613 s each on 60 vCPUs (AMD EPYC).", "r²SCAN relaxation in our DFT code (222 atoms): 194 s on 60 vCPUs (AMD EPYC).", "r²SCAN single point in our DFT code (128 atoms): 192 s on 16 vCPUs (AMD EPYC)."]}